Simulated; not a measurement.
{"formula": "MgMnPt6", "space_group": "P4/mmm", "property": "magnetic ground state among collinear orders", "method": {"name": "r²SCAN", "program": "dft", "known_error": "On metals of V to Ni other than oxides and halides in our tests, it told rightly whether a magnet has a net moment or is an antiferromagnet in 82 of 96, made strong magnets' net moments 14% too large on average, and gave moments to 13 of 22 that have no magnetic order. Its competing phases and elements may have used any of our builds. Put on one zero, their energies agreed within 0.13 meV per atom in nine of ten, but about one magnetic run in fifty ended in another state."}, "notes": ["The moments are spins alone, and a site's is that within a sphere whose radius is about 0.4 of its atom's shortest bond.", "A label such as Pt2 counts that element's sites, in the structure's order.", "The values with spin–orbit coupling rest on a further run, with no atom moved and the spins started along c. All the others leave it out.", "The polarisation is averaged over about 0.1 eV.", "Moments that are too large can reverse the polarisation's sign, as they do in iron.", "In our tests r²SCAN made most magnetic metals' net moments too large, a few by over half. A weak moment can be several times too large, and even a large one may not be real."], "caution": "Some of these results are doubtful; see the notes after them.", "values": {"magnetic_order": "ferromagnetic", "kind_of_order_is_decided_in_this_method": true, "net_moment_μB_per_formula_unit": 4.35, "magnetisation_T": 0.42, "site_moments_μB": {"Mn": 4.06, "Pt2": 0.09, "Pt3": 0.07}, "spin_polarisation_at_fermi_level_percent": 8, "with_spin_orbit": {"sizes_of_spin_moments_μB": {"Mn": 4.04}, "net_spin_moment_μB_per_formula_unit": 4.25}, "without_it_on_the_same_k_points": {"sizes_of_spin_moments_μB": {"Mn": 4.07}, "net_spin_moment_μB_per_formula_unit": 4.26}, "list_of_orders": [{"order": "parallel spins", "energy_meV_per_magnetic_atom": 0}, {"order": "spins opposed in none of the Mn–Mn pairs at 3.92 Å and half at 7.85 Å", "energy_meV_per_magnetic_atom": 17.0}, {"order": "spins opposed in none of the Mn–Mn pairs at 3.92 Å and all at 7.85 Å", "energy_meV_per_magnetic_atom": 25}, {"order": "spins opposed in half of the Mn–Mn pairs at 3.92 Å and all at 7.85 Å", "energy_meV_per_magnetic_atom": 35}, {"order": "spins opposed in all of the Mn–Mn pairs at 3.92 Å and none at 7.85 Å", "energy_meV_per_magnetic_atom": 112}]}, "structure": {"cell": {"a": 3.916, "c": 7.847}, "sites": [["Mg", "1a", 0, 0, 0], ["Mn", "1b", 0, 0, 0.5], ["Pt", "1c", 0.5, 0.5, 0], ["Pt", "1d", 0.5, 0.5, 0.5], ["Pt", "4i", 0, 0.5, 0.2521]], "relaxed_in": "r²SCAN", "starting_structure": "a calculated one from the Alexandria database"}, "ground_state": {"method": "r²SCAN", "program": "dft", "energy_above_hull_meV_per_atom": 0}, "notes_on_the_results": {"notes": ["By their coarse meshes of k-points, the list's energies can be several meV off.", "This is the lowest state found from seven collinear starts. The list's distances and energies, per Mn, are from rougher runs with fewer k-points, on the structure relaxed from parallel spins. With the two compared states relaxed and with the full k-points, the best other state of short period (spins opposed in none of the pairs at 3.92 Å and all at 7.85 Å) lies 20 meV per Mn higher. An order that turns over less often, as with two layers up and two down, or unevenly, as with one spin in four, lies closer to parallel spins, at +13.6 meV per Mn with the full k-points, but isn't counted as the best other state. The list leaves out further states, from +40 up."]}}